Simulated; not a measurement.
{"formula": "RbNaNp2Br8", "space_group": "P-1", "property": "magnetic ground state among collinear orders", "method": {"name": "r²SCAN+rVV10", "program": "dft", "known_error": "On compounds of Ce, Yb and the actinides in our tests, it told rightly whether a magnet has a net moment or is an antiferromagnet in 29 of 41, and gave moments to 30 of 43 that have no magnetic order."}, "notes": ["The moments are spins alone, and a site's is that within a sphere whose radius is about 0.4 of its atom's shortest bond.", "The values with spin–orbit coupling rest on a further run, with no atom moved and the spins started along c. All the others leave it out. A small change in an actinide's spin doesn't show that the coupling matters little.", "A partly filled 5f shell has several states in r²SCAN, and a calculation can end in one that is up to 0.1 eV per atom above the lowest, with another gap and another ranking of the magnetic orders.", "The moments on neptunium are the spins alone, without the orbital moment, which opposes the spin and is usually as large or larger. The real moments on neptunium, and their order, may be quite different, or they may vanish.", "r²SCAN puts the filled 5f levels of neptunium too high and the empty ones too low, so the real gap may be much wider than r²SCAN's, as it was by 1.5 to 2 eV in our tests of three dioxides."], "caution": "Some of these results are doubtful; see the notes after them.", "values": {"magnetic_order": "ferromagnetic", "kind_of_order_is_decided_in_this_method": false, "net_moment_μB_per_formula_unit": 8.0, "magnetisation_T": 0.21, "site_moments_μB": {"Np": 3.74}, "with_spin_orbit": {"sizes_of_spin_moments_μB": {"Np": 3.61}, "net_spin_moment_μB_per_formula_unit": 7.76}, "without_it_on_the_same_k_points": {"sizes_of_spin_moments_μB": {"Np": 3.74}, "net_spin_moment_μB_per_formula_unit": 8.0}, "list_of_orders": [{"order": "spins opposed in none of the Np–Np pairs at 4.35 Å, none at 4.60 Å, none at 6.81 Å and all at 7.16 Å", "energy_meV_per_magnetic_atom": -2.1}, {"order": "spins opposed in none of the Np–Np pairs at 4.35 Å, all at 4.60 Å, none at 6.81 Å and none at 7.16 Å", "energy_meV_per_magnetic_atom": -1.4}, {"order": "spins opposed in all of the Np–Np pairs at 4.35 Å, none at 4.60 Å, none at 6.81 Å and none at 7.16 Å", "energy_meV_per_magnetic_atom": -1.2}, {"order": "spins opposed in all of the Np–Np pairs at 4.35 Å, all at 4.60 Å, none at 6.81 Å and none at 7.16 Å", "energy_meV_per_magnetic_atom": -0.6}, {"order": "parallel spins", "energy_meV_per_magnetic_atom": 0}]}, "structure": {"cell": {"a": 6.81, "b": 7.163, "c": 8.946, "alpha": 88.74, "beta": 93.19, "gamma": 92.74}, "sites": [["Rb", "1a", 0, 0, 0], ["Na", "1b", 0, 0, 0.5], ["Np", "2i", 0.4989, 0.503, 0.257], ["Br", "2i", 0.2581, 0.1716, 0.2861], ["Br", "2i", 0.2795, 0.1515, 0.7318], ["Br", "2i", 0.258, 0.6445, 0.4905], ["Br", "2i", 0.2647, 0.6184, 0.9858]], "relaxed_in": "r²SCAN+rVV10", "starting_structure": "a calculated one from the Alexandria database"}, "ground_state": {"method": "r²SCAN+rVV10", "program": "dft", "energy_above_hull_meV_per_atom": 98}, "notes_on_the_results": {"notes": ["By their coarse meshes of k-points, the list's energies can be several meV off.", "The magnetic order is undecided, since the lowest states are too close to rank with confidence. One of them has opposed spins and no net moment, and the values are for another.", "This is the lowest state found from 16 collinear starts. The list's distances and energies, per Np, are from rougher runs with fewer k-points, on the structure relaxed from parallel spins. With the full k-points, and relaxed only where that promised a gain, the best other state lies 0.1 meV per Np higher. The gap depends on the order: in r²SCAN+rVV10 and on the same k-points, another state, with opposed spins and no net moment, has a gap that is 0.06 eV wider. The list leaves out further states, from −0.5 up."]}}